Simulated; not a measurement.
{"formula": "LaPtCu", "space_group": "P6_3/mmc", "property": "optical response and colour of a metal", "method": {"name": "r²SCAN", "program": "dft", "known_error": "In our tests on 21 metals, its reflectance near 633 nm missed the measured one by 4 percentage points in the median, but by 19 to 28 in copper, TiN and AuAl₂, and in an earlier test by 38 in VN."}, "notes": ["The spectrum is that of independent particles, without local fields or spin–orbit coupling. The free electrons' damping isn't calculated, but taken as 0.1 eV. The transitions between bands are smeared by 0.1 eV, and their lifetimes, which would smooth peaks and dips, are left out.", "A reflectance is a flat surface's at normal incidence, and the colour is that of its mirror reflection in daylight. They and ε are means over polarisations. The film is free-standing and has that mean ε, and the sunlight is AM1.5G. The sphere is far smaller than the wavelength, and a value for a range is a mean over photon energy. The dip is the lowest clear local minimum from 390 to 750 nm, and its place is only rough.", "r²SCAN puts the filled d bands of Cu too high, so any transitions from them begin too low, in a true metal by some tenths of an eV. r²SCAN misplaces the f levels of La, so the transitions from or to them are unreliable.", "The lowest plasmon is taken as the first energy at which ε₁ rises through zero with an ε₂ under 2, or under 5 if that zero is sharp. The strongest peak of energy loss can lie far higher."], "values": {"unscreened_plasma_energy_of_free_electrons_eV": 4.13, "least_unscreened_plasma_energy_over_polarisations_eV": 3.87, "polarisation_of_plasmon_and_onset": "across c", "lowest_plasmon_eV": 7.2, "interband_onset_eV": null, "reflectance_percent": {"450 nm": 50, "550 nm": 48, "633 nm": 47, "650 nm": 45}, "permittivity_at_633_nm": {"ε1": 4.5, "ε2": 17}, "dip_in_reflectance": {"wavelength_nm": 710, "reflectance_percent": 43}, "interband_ε2": {"0.5 eV": 42, "0.75 eV": 41, "1 eV": 38, "1.25 eV": 24, "1.5 eV": 13, "2 eV": 17, "3 eV": 14, "5 eV": 6.2}, "colour_CIELAB": {"L*": 75, "a*": -1, "b*": -2, "C*": 2}, "sunlight_absorbed_by_an_opaque_piece_percent": 45, "daylight_through_a_10_nm_film_percent": 26, "width_of_hyperbolic_range_eV": 0.0, "absorption_of_a_small_sphere_in_water_um2_per_um3": {"400 to 700 nm": 15, "700 to 1350 nm": 7.6}, "mean_interband_ε2_from_800_to_2500_nm": 32}, "structure": {"cell": {"a": 4.379, "c": 7.78}, "sites": [["La", "2a", 0, 0, 0], ["Pt", "2c", "1/3", "2/3", 0.25], ["Cu", "2d", "1/3", "2/3", 0.75]], "relaxed_in": "r²SCAN", "starting_structure": "a calculated one from the Alexandria database"}, "ground_state": {"method": "r²SCAN", "program": "dft", "energy_above_hull_meV_per_atom": 36, "magnetic_order": "none"}, "notes_on_the_results": {"notes": ["The free electrons' plasma energy is 4.13 eV (4.3 across c and 3.9 along c). The plasmon is given for light polarised across c, since no other principal axis has a lower one. That polarisation's ε₁ first rises through zero at 1.66 eV, but with an ε₂ of 12 that is too damped to count as a plasmon. The lowest zero that is sharp, or has little loss, is the plasmon at 7.20 eV. By axis, the lowest plasmons are: 7.20 eV (a zero at 1.66 eV is too damped) across c and none under 8 eV (a zero at 1.54 eV is too damped) along c.", "Up to 8 eV, the mean ε₂ of the transitions between bands has local peaks of 17 at 2.2 eV and 3.6 at 7.6 eV. For light polarised across c, the ε₂ of the transitions between bands is already over 1 at 0.3 eV, the lowest energy that is looked at, so no onset is given. A clear window, in which it stays under 1 just above the plasmon, is looked for only where the plasmon lies under 5 eV.", "At 633 nm, depending on the polarisation, it reflects 50% across c and 40% along c, a contrast of 9 points by the unrounded values.", "Between 0.5 and 5 eV, a small sphere of it in water absorbs with its most prominent peak at 1.61 eV, where its cross-section for each volume is 14 μm² per μm³ and ε is −2.4 + 12i for the polarisation that absorbs most. By 5 eV that cross-section has risen further, to 82. The sphere's plasmon needs ε₁ near −3.5 and a small ε₂.", "From 2.29 eV to 4.01 eV, ε₁ is negative for one polarisation and positive for another, and that is the widest of several such stretches. But to count as hyperbolic it has to be larger in size than ε₂ in both, and no such range is 0.05 eV wide. Within that stretch it comes nearest at 2.99 eV, where ε is −3.3 + 14i across c and 3.6 + 15i along c."]}, "run_times": {"this_property": ["r²SCAN single point with independent-particle optics (6 atoms, 600 k-points, 122 bands, k·p interpolation between the k-points): 1.7 min on 4 vCPUs (Intel Xeon)."]}}